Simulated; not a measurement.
{"formula": "La3RhPt2Sn3", "space_group": "P-62m", "property": "relaxed structure and formation energy", "method": {"name": "r²SCAN", "program": "our DFT code", "known_error": "On alloys and other crystals with few anions or none in our tests, it missed measured formation enthalpies by 0.05 eV per atom and volumes by 1.5% on average. Its competing phases and elements may have used any of our builds. Put on one zero, their energies agreed within 0.13 meV per atom in nine of ten, but about one magnetic run in fifty ended in another state."}, "notes": ["A learned potential took the relaxation's first steps, and DFT finished it. No distortion of lower symmetry was looked for, except any that an order of spins or orbitals brings, so the crystal may be unstable against one.", "The values with spin–orbit coupling rest on a further run, with no atom moved. All the others leave it out. In our tests on six compounds, our DFT code and VASP differed by 0.01 eV per atom on average in the coupling's effect on the formation energy.", "The hull is built from a list of measured and predicted phases of these elements, in the same method. Most of those were relaxed by a learned potential and then loosely by DFT, which in a few left the potential's cell as it was.", "In our tests the cohesive energies of 22 transition metals missed by 0.4 eV per atom on average, and a compound carries its elements' errors in proportion.", "The states at the Fermi level are averaged over about 0.1 eV.", "The formation energy is relative to double hcp La, fcc Rh, fcc Pt and grey Sn.", "Our list of phases has no other structure of this formula, so none was compared.", "r²SCAN puts grey tin, the reference for Sn, about 0.1 eV per atom too far below white tin, the metal (against the real difference in Mehl et al., arXiv:2010.07168). So a metal's formation energy can be about 0.1 eV too high for each Sn atom, as our fit to measured intermetallics also finds, with a wide scatter. That changes its energy above the hull only where elemental Sn is a competing phase."], "values": {"formation_energy_eV_per_atom": -1.13, "energy_above_hull_meV_per_atom": 0, "cohesive_energy_eV_per_atom": 5.39, "band_gap_eV": 0.0, "states_at_fermi_level_per_eV_per_atom": 0.29, "unenhanced_sommerfeld_coefficient_mJ_per_K2_per_mol_of_atoms": 0.69, "density_g_per_cm3": 9.89, "volume_Å3_per_atom": 23.62, "magnetic_order": "none", "formation_energy_with_spin_orbit_eV_per_atom": -1.116, "band_gap_with_spin_orbit_eV": 0.0, "states_at_fermi_level_with_spin_orbit_per_eV_per_atom": 0.3, "dimensions_of_bonding": 3, "is_polar": false, "nearest_neighbours_Å": {"Rh–Sn": 2.8, "Pt–Sn": 2.96, "La–Pt": 3.11}, "neighbours": {"La": "4 Pt at 3.11 Å, 1 Rh at 3.18 Å, 6 Sn (2 at 3.35 and 4 at 3.47 Å) and 4 La at 3.99 Å", "Rh": "6 Sn at 2.80 Å and 3 La at 3.18 Å", "Pt": "3 Sn at 2.96 Å and 6 La at 3.11 Å", "Sn": "2 Rh at 2.80 Å, 2 Pt at 2.96 Å, 2 Sn at 3.22 Å and 6 La (2 at 3.35 and 4 at 3.47 Å)"}, "lowest_mixture_of_other_formulas": [{"formula": "LaPtSn", "space_group": "P-62m", "share_of_atoms": 0.667, "formation_energy_eV_per_atom": -1.159, "structure_is_from": "the Materials Project"}, {"formula": "LaRhSn", "space_group": "P-62m", "share_of_atoms": 0.333, "formation_energy_eV_per_atom": -0.937, "structure_is_from": "the Materials Project"}], "energy_above_that_mixture_meV_per_atom": -45}, "structure": {"cell": {"a": 7.662, "c": 4.182}, "sites": [["La", "3f", 0.4153, 0, 0], ["Rh", "1a", 0, 0, 0], ["Pt", "2d", "1/3", "2/3", 0.5], ["Sn", "3g", 0.7571, 0, 0.5]], "relaxed_in": "r²SCAN", "before_relaxation": {"source": "a calculated one from the Open Quantum Materials Database", "space_group": "P-62m", "cell": {"a": 7.651, "c": 4.204}, "sites": [["La", "3f", 0.4156, 0, 0], ["Rh", "1a", 0, 0, 0], ["Pt", "2d", "1/3", "2/3", 0.5], ["Sn", "3g", 0.7556, 0, 0.5]]}}, "notes_on_the_results": {"notes": ["The relaxed crystal is itself among the listed phases, one from OQMD.", "No lower state came from starting with parallel spins.", "Its electrons could fill whole bands, but these overlap the next by at least 1.12 eV."]}, "run_times": {"relaxation_and_ground_state": ["The learned potential PET-MAD, first guess at the structure, which DFT may not use (9 atoms): 14 s on 4 vCPUs (AMD EPYC).", "Our DFT code, r²SCAN single point, 5 runs (9 atoms): from 11 s (225 k-points, light settings) to 32 s (588 k-points) on 4 vCPUs (AMD EPYC), summing to 1.8 min.", "Our DFT code, r²SCAN relaxation (9 atoms, 225 k-points, 5 steps): 29 s on 4 vCPUs (AMD EPYC).", "Our DFT code, r²SCAN single point with band energies (9 atoms, 250 k-points, bands at 120 k-points): 15 s on 16 vCPUs (AMD EPYC).", "Our DFT code, r²SCAN single point with density of states (9 atoms, 112 k-points, 896-point k-mesh for the density of states): 29 s on 4 vCPUs (AMD EPYC).", "Our DFT code, r²SCAN+SOC single point with density of states (9 atoms, 112 k-points, 896-point k-mesh for the density of states): 29 s on 16 vCPUs (AMD EPYC).", "Together these used 24 vCPU-minutes."]}}